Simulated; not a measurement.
{"material": "amorphous TeO₂", "defect": "interstitial Cu", "method": "These results are calculated by density functional theory, in the hybrid HSE06 unless a key names another functional. The film is modelled by 6 periodic cells, with no surface, which were chosen from 8 for a low energy and a wide gap. First the learned potential PET-MAD-S 1.6 quenched them from the melt at about 50 K/ps, with springs to keep hot anions from pairing. r²SCAN then aged each by keeping whichever of over 100 local disturbances lowered it, and r²SCAN+rVV10 relaxed it to zero stress. Plain r²SCAN then relaxed its atoms once more. Each site is a random hollow of a cell. The film only relaxes about the defect, and isn't melted or annealed with it, so an impurity that was there during growth may be bonded otherwise. The search can move the defect by a bond or more, and to another place at each charge. Our plane-wave PAW DFT code relaxed each charge at fixed volume and spin, first in r²SCAN (500 eV) from distorted starts and from the neighbouring charges' structures, and then in HSE06 (450 eV) from the best of those, at Γ. Spin–orbit coupling and zero-point motion are left out. Charged cells have Kumagai and Oba's correction, and vertical levels that of Gake et al., both in our own code, with the film's dielectric constants from perturbation theory in r²SCAN, at Γ in one to three of its cells.", "known_error": "In our tests, mostly on vacancies, H and main-group guests in oxides and nitrides, a site's thermodynamic level in HSE06 moved by 0.05 eV in VASP at the same structures (root mean square), by 0.2 in a cell four times as large, and by 0.2 with 60% more starts, which moved a mean of six sites by 0.1. Most hardly moved, and a few by 1 eV or more. Those starts moved HSE06's vertical levels by 0.4 eV, and formation energies in both HSE06 and r²SCAN by 0.2, apart from two sites in Si₃N₄. Where we compared them, HSE06's gaps of such cells lay from about 1.5 eV under measured ones (SiO₂ and AlN) to about 1 over (Nb₂O₅), so whether a level near an edge is in a real film's gap isn't settled.", "check_against_measurements": "In HSE06, eleven vertical levels in amorphous oxides were 0.9 eV from measured absorption, photoemission and detrapping energies (root mean square), which misses our bar of 0.6, though an absorption also has the attraction that these leave out. The error in a change was 1.2 eV, against 2.1 for predicting none. HSE06's thermodynamic levels in two silicate glasses failed against redox potentials in melts: under 80% of pairs were in order, and changes were worse than predicting none. A melt compensates each charge and these cells don't, and the errors follow the defect's charge, by about 1 eV for each unit.", "definitions": "A level is the Fermi level at which two relaxed charges are equal in energy, whatever barrier lies between them. A vertical level keeps the atoms of its first charge, and has no attraction between electron and hole. Each method's edges are its own highest filled and lowest empty levels of the same cell with nothing added. They can be tail states, and they and the film's own traps can lie on the miscoordinated atoms that a fast quench leaves. U is the level at which a charge gains an electron less that at which it loses one. It is given only at sites where every carrier is on or beside the defect, and the spin on the Cu changes in both steps with no bond between anions made or broken, so its mean needn't be the difference of the mean levels. A carrier counts as spread if under about half of it lies in a sphere of 15 atoms' volume. So small a cell can't hold a shallow, hydrogen-like state. A state with no unpaired electron is spin-restricted. Each method has its own state of each charge, which is the lowest that it found, except that one with a spread carrier has to be 0.7 eV lower to count, and one with a carrier trapped elsewhere 0.5 eV. Charges that weren't tried can be lower, as the film itself can trap further carriers. A bond is any contact within 0.45 Å of the covalent radii's sum that no third atom bridges at over 80°. Formation energies have the Fermi level at the method's own valence edge, and exchange atoms with fcc Cu. They leave out what the glass itself gained, where undoing the defect shows a gain. If the Cu held all the change, its formal valence would be the charge. An atom's spin or share is that in its Voronoi cell.", "charges_tried": ["+3", "+2", "+1", "0", "−1"], "site": "3 of 6", "place_angstrom": [10.89, 8.9, 10.19], "the_host_cells_atoms_by_number_of_bonds_in_r2scan": {"O": {"1": 4, "2": 59, "3": 5}, "Te": {"3": 6, "4": 21, "5": 7}}, "structure_before_relaxing_made_from_the_r2scan_host": {"lattice_angstrom": [[11.689, 0.413, 0.108], [0.408, 12.159, -0.186], [0.103, -0.189, 11.283]], "positions_angstrom": {"O1": [3.26, 4.94, 6.33], "O2": [4.18, 8.96, 10.59], "O3": [10.74, 4.18, 10.02], "O4": [5.55, 7.62, 1.23], "O5": [5.64, 3.93, 7.05], "O6": [0.35, 11.66, 9.03], "O7": [6.47, 4.13, 11.32], "O8": [8.82, 3.0, 3.57], "O9": [9.01, 12.42, 3.95], "O10": [1.46, 7.11, 0.15], "O11": [7.77, 5.45, 6.95], "O12": [10.88, 8.06, 4.29], "O13": [7.81, 9.71, 9.44], "O14": [1.95, 4.43, 10.61], "O15": [10.85, 7.01, 6.99], "O16": [8.89, 3.19, 0.95], "O17": [8.99, 0.51, 8.38], "O18": [0.44, 1.87, 5.2], "O19": [8.43, 5.95, 0.67], "O20": [6.99, 1.53, 10.5], "O21": [9.34, 10.75, 6.12], "O22": [8.94, 6.04, 4.64], "O23": [3.32, 7.07, 8.17], "O24": [5.22, 1.36, 7.02], "O25": [9.99, 0.0, 0.33], "O26": [1.69, 9.09, 3.88], "O27": [10.62, 7.76, 0.66], "O28": [4.15, 11.23, 5.41], "O29": [8.18, 9.56, 4.22], "O30": [6.61, 2.47, 1.99], "O31": [1.73, 1.72, 9.94], "O32": [3.09, 8.32, 1.69], "O33": [6.19, 5.41, 9.15], "O34": [1.6, 1.04, 2.68], "O35": [4.72, 3.92, 3.41], "O36": [8.31, 3.49, 9.14], "O37": [-0.43, -0.4, 6.59], "O38": [5.25, 12.32, 0.53], "O39": [4.53, 6.67, 3.9], "O40": [9.64, 10.31, 2.04], "O41": [8.12, 8.68, 0.53], "O42": [9.12, 7.38, 9.28], "O43": [6.41, 10.2, 6.38], "O44": [9.87, 3.98, 5.93], "O45": [3.16, 2.78, 8.02], "O46": [11.67, 6.57, 9.51], "O47": [6.04, 2.11, 4.54], "O48": [1.32, 6.47, 2.78], "O49": [2.12, 3.72, 2.27], "O50": [3.59, 11.19, 2.5], "O51": [4.33, 10.13, 8.07], "O52": [3.75, 5.55, 1.47], "O53": [4.48, 1.19, 9.74], "O54": [6.17, 12.07, 3.06], "O55": [6.7, 7.77, 7.94], "O56": [3.46, 1.34, 4.48], "O57": [1.02, 9.96, -0.29], "O58": [2.28, 9.59, 6.5], "O59": [5.37, 9.34, 3.53], "O60": [10.89, 2.61, 7.91], "O61": [13.44, 7.4, 5.84], "O62": [10.43, 5.86, 2.52], "O63": [10.73, 1.4, 2.59], "O64": [6.58, 7.69, 5.28], "O65": [7.82, 2.35, 6.4], "O66": [0.48, 2.58, 0.81], "O67": [7.73, 11.53, 0.38], "O68": [3.0, 11.38, 9.91], "Te69": [7.51, 4.32, 1.57], "Te70": [2.09, 5.96, 7.38], "Te71": [4.98, 1.97, 2.93], "Te72": [4.38, 9.57, 6.23], "Te73": [6.7, 0.92, 5.91], "Te74": [9.26, 10.42, 0.15], "Te75": [0.16, 5.71, -0.1], "Te76": [0.6, 11.78, -0.38], "Te77": [10.84, 6.19, 4.36], "Te78": [8.11, 4.29, 5.34], "Te79": [9.74, 10.68, 4.1], "Te80": [10.57, 11.31, 7.82], "Te81": [9.13, 7.36, 1.74], "Te82": [5.95, 5.99, 7.35], "Te83": [7.79, 8.96, 6.11], "Te84": [2.77, 12.04, 4.05], "Te85": [2.89, 9.55, 9.37], "Te86": [10.13, 6.02, 8.36], "Te87": [2.26, 3.03, 0.23], "Te88": [6.46, 3.32, 9.58], "Te89": [9.98, 2.54, 9.64], "Te90": [4.12, 3.04, 6.4], "Te91": [8.81, 1.54, 2.38], "Te92": [10.5, 1.92, 6.14], "Te93": [3.95, 7.2, 0.35], "Te94": [7.35, 7.98, 9.83], "Te95": [6.05, 7.59, 3.32], "Te96": [1.2, 8.15, 1.98], "Te97": [6.43, 12.06, 10.26], "Te98": [5.39, 10.77, 1.97], "Te99": [0.35, 2.43, 2.8], "Te100": [0.9, 8.7, 5.53], "Te101": [2.93, 0.85, 8.75], "Te102": [3.2, 5.15, 3.25], "Cu103": [10.89, 8.9, 10.19]}}, "gap_in_hse06_ev": 3.94, "gap_in_r2scan_ev": 3.1, "levels": [{"charges": "+3/+2", "above_valence_edge_in_hse06_ev": 1.84, "below_conduction_edge_in_hse06_ev": 2.1, "above_valence_edge_in_r2scan_ev": 1.35, "notes_on_hse06": ["Here a carrier lies mainly on the film's atoms beyond the defect's first neighbours at charge +3, in a trap that the film has anyway or that the defect made."]}, {"charges": "+2/+1", "above_valence_edge_in_hse06_ev": 1.41, "below_conduction_edge_in_hse06_ev": 2.53, "above_valence_edge_in_r2scan_ev": 0.97}, {"charges": "+1/0", "above_valence_edge_in_hse06_ev": 3.04, "below_conduction_edge_in_hse06_ev": 0.9, "above_valence_edge_in_r2scan_ev": 2.33}, {"charges": "0/−1", "above_valence_edge_in_hse06_ev": 1.73, "below_conduction_edge_in_hse06_ev": 2.21, "above_valence_edge_in_r2scan_ev": 1.13}, {"charges": "+3/+1", "above_valence_edge_in_hse06_ev": 1.63, "below_conduction_edge_in_hse06_ev": 2.32, "above_valence_edge_in_r2scan_ev": 1.16, "notes_on_hse06": ["Here a carrier lies mainly on the film's atoms beyond the defect's first neighbours at charge +3, in a trap that the film has anyway or that the defect made."]}, {"charges": "+1/−1", "above_valence_edge_in_hse06_ev": 2.39, "below_conduction_edge_in_hse06_ev": 1.56, "above_valence_edge_in_r2scan_ev": 1.73}], "vertical_levels": [{"from_charge": "+2", "to_charge": "+1", "above_valence_edge_in_hse06_ev": 3.18, "below_conduction_edge_in_hse06_ev": 0.76}, {"from_charge": "+1", "to_charge": "+2", "above_valence_edge_in_hse06_ev": 0.13, "below_conduction_edge_in_hse06_ev": 3.81}, {"from_charge": "0", "to_charge": "+1", "above_valence_edge_in_hse06_ev": -0.07, "below_conduction_edge_in_hse06_ev": 4.01, "notes_on_hse06": ["Here it lies within the valence band."]}, {"from_charge": "0", "to_charge": "−1", "above_valence_edge_in_hse06_ev": 2.78, "below_conduction_edge_in_hse06_ev": 1.16}, {"from_charge": "−1", "to_charge": "0", "above_valence_edge_in_hse06_ev": 0.57, "below_conduction_edge_in_hse06_ev": 3.37}], "u_by_charge_in_hse06_ev": {"+1": 1.63, "0": -1.31}, "states_in_hse06": [{"charge": "+3", "unpaired_electrons": 0, "carriers": "some trapped elsewhere in the film", "lowest_of_the_charges_tried_at_fermi_levels": "below 1.63 eV", "formation_energy_in_r2scan_ev": -3.22, "correction_included_in_hse06_ev": 0.93, "bonds_of_the_added_Cu": "O at 1.87, O at 1.92, O at 2.40 Å", "trapped_pairs": [{"what": "two holes, on a Te that five or six short bonds show to be hexavalent", "mainly_on": [{"atom": "Te74", "from_the_added_atom_angstrom": 3.8, "bonds": "O at 1.87, O at 1.88, O at 1.90, O at 1.92, O at 2.00, O at 2.01 Å"}]}], "other_minima": [{"uncorrected_energy_over_this_in_hse06_ev": 1.13, "unpaired_electrons": 2}], "unpaired_electrons_tried_in_either_method": [0, 2], "starts": {"HSE06": 2, "r²SCAN": 24}, "largest_force_ev_per_angstrom": 0.023, "relaxed_positions_of_atoms_that_moved_over_0.15_angstrom": {"O1": [2.12, 4.73, 6.57], "O2": [4.43, 8.79, 10.52], "O3": [11.03, 3.8, 10.04], "O4": [5.5, 7.48, 1.22], "O5": [4.69, 4.31, 7.67], "O6": [0.35, 11.53, 8.9], "O7": [6.61, 4.12, 11.11], "O8": [8.88, 2.96, 3.81], "O9": [8.94, 12.51, 4.08], "O10": [1.25, 6.7, 0.35], "O11": [8.72, 5.97, 6.6], "O12": [10.91, 8.15, 4.63], "O13": [8.35, 9.4, 9.84], "O14": [1.91, 4.04, 10.78], "O15": [11.42, 6.53, 7.02], "O16": [8.93, 3.27, 1.12], "O18": [0.19, 1.59, 5.07], "O19": [8.59, 6.13, 0.68], "O22": [9.32, 5.74, 3.96], "O23": [4.09, 6.93, 8.01], "O24": [4.83, 1.65, 7.02], "O25": [9.88, -1.03, -0.38], "O26": [1.62, 9.42, 3.88], "O27": [10.02, 8.56, 0.51], "O28": [4.39, 11.37, 5.36], "O31": [1.68, 1.34, 10.21], "O32": [2.96, 8.27, 1.51], "O33": [6.66, 5.43, 8.88], "O36": [8.59, 3.36, 9.27], "O37": [-0.58, -0.46, 6.53], "O40": [9.6, 10.77, 2.04], "O41": [7.67, 9.02, 1.12], "O42": [9.33, 7.15, 8.87], "O44": [10.06, 3.93, 5.97], "O45": [2.59, 2.55, 8.04], "O46": [11.72, 6.19, 9.59], "O48": [1.43, 6.67, 3.13], "O51": [4.55, 10.18, 8.04], "O55": [6.72, 7.89, 8.07], "O57": [0.98, 9.34, -0.82], "O58": [2.48, 9.86, 6.5], "O60": [10.96, 2.44, 7.92], "O61": [13.53, 7.71, 5.97], "O62": [10.88, 6.82, 2.24], "O63": [10.59, 1.29, 2.61], "O65": [7.39, 2.6, 6.88], "O66": [0.41, 2.43, 0.97], "O67": [7.68, 11.63, 0.28], "O68": [2.79, 10.97, 9.9], "Te70": [1.66, 6.26, 7.46], "Te72": [4.56, 9.69, 6.13], "Te73": [6.45, 1.19, 6.17], "Te74": [8.91, 10.22, 0.33], "Te75": [0.04, 4.96, -0.21], "Te76": [0.62, 11.16, -0.64], "Te77": [11.31, 6.44, 4.09], "Te78": [8.48, 4.57, 5.17], "Te80": [10.45, 11.22, 7.76], "Te81": [9.0, 7.54, 1.84], "Te82": [5.63, 6.1, 7.4], "Te83": [7.89, 8.97, 6.0], "Te85": [3.26, 9.26, 9.16], "Te86": [10.04, 5.6, 7.95], "Te87": [2.23, 2.69, 0.54], "Te88": [6.68, 3.26, 9.38], "Te89": [10.1, 2.2, 9.62], "Te90": [3.6, 3.21, 6.61], "Te91": [8.68, 1.57, 2.55], "Te92": [10.33, 1.82, 6.2], "Te94": [7.65, 7.6, 9.68], "Te96": [1.09, 7.95, 1.77], "Te99": [0.17, 2.24, 2.99], "Te100": [1.03, 9.06, 5.56], "Te101": [2.76, 0.73, 8.81], "Cu103": [11.83, 8.06, 10.01]}}, {"charge": "+2", "unpaired_electrons": 1, "carriers": "on or beside the defect", "formation_energy_in_r2scan_ev": -1.87, "correction_included_in_hse06_ev": 0.63, "bonds_of_the_added_Cu": "O at 1.89, O at 1.92, O at 1.92, O at 1.96 Å", "atoms_with_most_spin": [{"atom": "Cu103", "spin": 0.76}], "other_minima": [{"uncorrected_energy_over_this_in_hse06_ev": 0.11, "unpaired_electrons": 1}, {"uncorrected_energy_over_this_in_hse06_ev": 0.2, "unpaired_electrons": 1}], "unpaired_electrons_tried_in_either_method": [1], "starts": {"HSE06": 3, "r²SCAN": 23}, "largest_force_ev_per_angstrom": 0.021, "relaxed_positions_of_atoms_that_moved_over_0.15_angstrom": {"O1": [1.9, 4.74, 6.82], "O2": [4.61, 8.75, 10.46], "O3": [11.04, 3.71, 9.87], "O4": [5.67, 7.3, 1.21], "O5": [4.58, 4.15, 7.38], "O6": [0.25, 11.93, 9.12], "O7": [6.59, 4.1, 11.07], "O8": [8.93, 2.92, 3.83], "O10": [1.7, 7.49, 0.23], "O11": [8.82, 6.09, 6.4], "O12": [11.08, 8.21, 4.48], "O13": [7.79, 9.53, 9.44], "O14": [1.8, 4.16, 10.94], "O15": [11.39, 6.81, 7.19], "O16": [8.92, 3.34, 1.14], "O18": [0.15, 1.58, 5.11], "O19": [8.56, 6.01, 0.59], "O20": [6.91, 1.44, 10.33], "O21": [9.25, 10.73, 6.27], "O22": [9.47, 5.71, 3.79], "O23": [3.85, 6.71, 7.87], "O24": [4.43, 1.52, 7.0], "O25": [9.81, 0.13, 0.24], "O26": [1.87, 9.4, 3.98], "O27": [9.94, 8.24, 0.08], "O28": [4.33, 11.3, 5.35], "O30": [6.71, 2.6, 2.19], "O31": [1.76, 1.35, 10.52], "O32": [3.43, 8.41, 1.72], "O33": [6.54, 5.27, 8.62], "O34": [1.53, 1.08, 2.82], "O35": [4.82, 4.01, 3.5], "O36": [8.46, 3.33, 9.15], "O37": [-0.62, -0.46, 6.57], "O38": [5.06, 12.48, 0.58], "O41": [7.72, 8.98, 0.88], "O42": [9.1, 7.33, 8.7], "O44": [10.02, 3.89, 5.96], "O45": [2.45, 2.61, 8.32], "O46": [11.69, 6.28, 9.91], "O47": [6.04, 2.2, 4.72], "O48": [1.57, 6.85, 2.98], "O49": [2.11, 3.79, 2.53], "O51": [4.59, 10.11, 7.99], "O55": [6.39, 7.73, 7.88], "O57": [0.26, 9.69, -0.88], "O58": [2.46, 9.76, 6.62], "O60": [10.79, 2.4, 7.87], "O61": [13.55, 7.66, 5.98], "O62": [11.0, 6.89, 2.04], "O64": [6.71, 7.69, 5.18], "O65": [7.04, 2.33, 7.21], "O66": [0.41, 2.58, 1.09], "O67": [7.43, 11.61, 0.47], "O68": [3.07, 11.01, 10.01], "Te69": [7.44, 4.5, 1.37], "Te70": [1.73, 6.38, 7.59], "Te71": [5.04, 2.04, 3.06], "Te72": [4.55, 9.62, 6.1], "Te73": [6.09, 1.07, 6.24], "Te74": [8.85, 10.39, 0.15], "Te75": [-0.22, 4.67, -0.21], "Te76": [0.32, 11.5, -0.38], "Te77": [11.46, 6.53, 3.83], "Te78": [8.56, 4.63, 5.01], "Te79": [9.74, 10.77, 3.92], "Te80": [10.41, 11.19, 7.74], "Te81": [9.06, 7.59, 1.58], "Te82": [5.49, 5.98, 7.21], "Te85": [3.34, 9.35, 9.24], "Te86": [9.95, 5.82, 7.9], "Te87": [2.26, 2.85, 0.72], "Te88": [6.57, 3.17, 9.25], "Te89": [9.92, 2.03, 9.54], "Te90": [3.21, 3.12, 6.68], "Te91": [8.67, 1.67, 2.42], "Te92": [10.23, 1.81, 6.15], "Te94": [7.37, 7.75, 9.52], "Te96": [1.55, 8.41, 1.91], "Te97": [6.18, 12.1, 10.29], "Te99": [0.13, 2.3, 3.1], "Te100": [1.06, 9.0, 5.58], "Te101": [2.66, 0.73, 9.01], "Te102": [3.35, 5.18, 3.35], "Cu103": [11.82, 8.04, 10.65]}}, {"charge": "+1", "unpaired_electrons": 0, "carriers": "on or beside the defect", "lowest_of_the_charges_tried_at_fermi_levels": "above 1.63 eV and below 2.39 eV", "formation_energy_in_r2scan_ev": -0.91, "correction_included_in_hse06_ev": 0.23, "bonds_of_the_added_Cu": "O at 1.85, O at 1.89, O at 2.29, Te at 3.02 Å", "other_minima": [{"uncorrected_energy_over_this_in_hse06_ev": 0.1, "unpaired_electrons": 0}], "unpaired_electrons_tried_in_either_method": [0, 2], "starts": {"HSE06": 2, "r²SCAN": 26}, "largest_force_ev_per_angstrom": 0.047, "relaxed_positions_of_atoms_that_moved_over_0.15_angstrom": {"O1": [1.47, 4.66, 6.94], "O2": [4.32, 8.65, 10.48], "O3": [11.32, 3.26, 10.16], "O4": [5.5, 7.42, 1.23], "O5": [4.23, 4.39, 7.47], "O6": [0.53, 12.34, 9.21], "O8": [9.02, 2.91, 3.81], "O9": [8.84, 12.43, 3.93], "O10": [1.44, 7.03, 0.32], "O11": [8.19, 5.54, 6.84], "O13": [8.15, 9.3, 9.56], "O14": [2.04, 4.02, 11.07], "O15": [10.81, 6.54, 7.18], "O16": [8.89, 3.33, 1.16], "O17": [9.16, 0.02, 8.78], "O18": [0.12, 1.48, 5.18], "O21": [9.09, 10.73, 6.31], "O22": [9.19, 5.77, 4.26], "O23": [3.85, 7.16, 7.94], "O24": [4.23, 1.67, 7.1], "O25": [10.2, 0.63, 0.12], "O27": [10.29, 8.18, 0.43], "O30": [6.76, 2.55, 2.4], "O31": [2.03, 1.18, 10.82], "O33": [6.01, 5.56, 9.04], "O34": [1.55, 1.1, 2.88], "O35": [4.83, 3.97, 3.68], "O36": [8.22, 3.84, 9.25], "O37": [-0.64, -0.63, 6.62], "O40": [9.65, 10.53, 2.03], "O41": [7.85, 8.85, 0.85], "O42": [8.9, 6.74, 9.14], "O44": [9.8, 3.74, 6.1], "O45": [2.33, 2.66, 8.53], "O46": [11.9, 5.79, 9.5], "O47": [6.05, 2.08, 4.88], "O48": [1.36, 6.52, 3.04], "O49": [2.15, 3.73, 2.78], "O52": [3.68, 5.46, 1.68], "O57": [-0.02, 9.99, -1.32], "O60": [10.8, 2.26, 7.91], "O61": [13.02, 7.44, 5.92], "O62": [10.74, 6.19, 2.24], "O63": [10.65, 1.27, 2.76], "O65": [6.92, 2.29, 7.42], "O66": [0.48, 2.65, 1.23], "O67": [7.54, 11.5, 0.32], "O68": [2.72, 10.82, 9.89], "Te69": [7.48, 4.5, 1.51], "Te70": [0.91, 6.26, 7.69], "Te71": [5.07, 2.01, 3.21], "Te72": [4.48, 9.52, 6.12], "Te73": [5.9, 1.07, 6.49], "Te74": [8.93, 10.19, 0.06], "Te75": [0.04, 4.56, -0.3], "Te76": [0.66, 11.51, -0.44], "Te77": [11.24, 6.3, 4.06], "Te78": [8.31, 4.38, 5.15], "Te79": [9.67, 10.76, 3.88], "Te80": [10.4, 10.83, 7.64], "Te82": [5.31, 6.16, 7.4], "Te85": [3.13, 9.12, 9.12], "Te86": [9.51, 5.22, 8.14], "Te87": [2.36, 2.77, 1.0], "Te89": [10.15, 1.65, 9.77], "Te90": [2.93, 3.26, 6.84], "Te91": [8.68, 1.6, 2.46], "Te92": [10.22, 1.64, 6.27], "Te93": [3.85, 7.0, 0.42], "Te94": [7.27, 7.6, 9.67], "Te99": [0.08, 2.25, 3.22], "Te100": [0.93, 8.85, 5.45], "Te101": [2.72, 0.82, 9.11], "Te102": [3.35, 5.15, 3.52], "Cu103": [12.36, 8.57, 10.68]}}, {"charge": "0", "unpaired_electrons": 1, "carriers": "on or beside the defect", "formation_energy_in_r2scan_ev": 1.43, "bonds_of_the_added_Cu": "O at 1.85, O at 1.99, O at 2.11, Te at 2.65 Å", "atoms_with_most_spin": [{"atom": "Cu103", "spin": 0.56}, {"atom": "Te100", "spin": 0.19, "from_the_added_atom_angstrom": 2.7, "bonds": "O at 1.94, O at 2.01, O at 2.17, Cu at 2.65 Å"}], "other_minima": [{"uncorrected_energy_over_this_in_hse06_ev": 0.06, "unpaired_electrons": 1, "carriers": "some trapped elsewhere in the film"}], "unpaired_electrons_tried_in_either_method": [1], "starts": {"HSE06": 3, "r²SCAN": 24}, "largest_force_ev_per_angstrom": 0.032, "relaxed_positions_of_atoms_that_moved_over_0.15_angstrom": {"O1": [3.07, 4.79, 6.29], "O2": [4.8, 9.16, 10.65], "O3": [10.55, 4.42, 9.9], "O4": [5.54, 7.51, 1.36], "O5": [5.49, 3.99, 7.25], "O6": [0.3, 11.85, 8.93], "O8": [8.7, 3.0, 3.31], "O10": [1.46, 7.11, -0.01], "O12": [11.09, 8.31, 4.15], "O13": [7.98, 9.55, 9.59], "O15": [10.6, 7.61, 7.37], "O16": [8.83, 3.08, 0.82], "O17": [8.98, 0.85, 8.22], "O19": [8.51, 5.86, 0.98], "O21": [9.34, 10.94, 6.11], "O22": [9.22, 6.36, 4.77], "O23": [3.87, 6.56, 8.33], "O24": [5.37, 1.44, 6.95], "O25": [9.86, 0.08, 0.11], "O26": [2.12, 9.24, 4.33], "O28": [3.82, 11.28, 5.64], "O30": [6.56, 2.3, 1.87], "O32": [3.09, 8.48, 1.78], "O35": [4.75, 3.87, 3.13], "O37": [-0.47, -0.22, 6.56], "O40": [9.68, 10.48, 2.08], "O41": [8.15, 8.64, 0.75], "O42": [8.95, 6.96, 9.57], "O43": [6.29, 10.29, 6.16], "O44": [10.05, 4.12, 5.68], "O45": [3.11, 2.61, 7.85], "O48": [1.54, 6.64, 3.19], "O51": [4.69, 10.04, 8.07], "O52": [3.6, 5.63, 1.47], "O57": [0.65, 9.88, -0.54], "O58": [2.44, 9.44, 7.24], "O60": [10.86, 2.84, 7.82], "O61": [13.26, 7.3, 6.78], "O62": [10.72, 5.93, 2.65], "O65": [7.84, 2.71, 6.23], "Te69": [7.51, 4.13, 1.69], "Te70": [2.4, 5.58, 7.82], "Te72": [4.22, 9.59, 6.22], "Te73": [6.89, 1.15, 5.85], "Te74": [9.14, 10.33, 0.22], "Te76": [0.43, 11.73, -0.52], "Te77": [11.14, 6.46, 4.41], "Te78": [8.31, 4.63, 5.28], "Te80": [10.45, 11.54, 7.72], "Te81": [9.23, 7.33, 1.87], "Te83": [7.72, 9.1, 6.05], "Te85": [3.43, 9.48, 9.42], "Te89": [9.95, 2.68, 9.54], "Te91": [8.85, 1.45, 2.22], "Te92": [10.51, 2.07, 6.08], "Te93": [3.86, 7.3, 0.54], "Te96": [1.37, 8.49, 2.86], "Te100": [0.65, 8.51, 7.21], "Cu103": [12.25, 8.5, 9.94]}}, {"charge": "−1", "unpaired_electrons": 0, "carriers": "on or beside the defect", "lowest_of_the_charges_tried_at_fermi_levels": "above 2.39 eV", "formation_energy_in_r2scan_ev": 2.56, "correction_included_in_hse06_ev": -0.11, "bonds_of_the_added_Cu": "O at 1.95, O at 2.17, Te at 2.50, Te at 2.75 Å", "other_minima": [{"uncorrected_energy_over_this_in_hse06_ev": -0.17, "unpaired_electrons": 0, "carriers": "some trapped elsewhere in the film"}], "unpaired_electrons_tried_in_either_method": [0], "starts": {"HSE06": 2, "r²SCAN": 17}, "largest_force_ev_per_angstrom": 0.032, "relaxed_positions_of_atoms_that_moved_over_0.15_angstrom": {"O1": [3.1, 4.77, 6.35], "O2": [4.71, 9.08, 10.64], "O3": [10.44, 4.33, 9.94], "O4": [5.56, 7.52, 1.34], "O5": [5.48, 3.93, 7.31], "O6": [0.22, 11.75, 9.01], "O8": [8.68, 3.01, 3.29], "O10": [1.54, 7.15, -0.1], "O12": [11.05, 8.29, 4.13], "O13": [7.95, 9.54, 9.53], "O15": [10.76, 7.42, 7.28], "O16": [8.8, 3.05, 0.82], "O17": [8.92, 0.75, 8.22], "O19": [8.56, 5.84, 0.95], "O22": [9.19, 6.34, 4.8], "O23": [3.94, 6.67, 8.27], "O24": [5.37, 1.4, 6.95], "O25": [9.78, 0.18, 0.22], "O26": [2.16, 9.26, 4.24], "O28": [3.89, 11.28, 5.58], "O30": [6.52, 2.34, 1.87], "O32": [3.12, 8.48, 1.72], "O35": [4.74, 3.87, 3.19], "O36": [8.15, 3.38, 9.03], "O41": [8.19, 8.62, 0.68], "O42": [9.01, 7.0, 9.52], "O43": [6.35, 10.27, 6.16], "O44": [10.05, 4.06, 5.67], "O45": [3.08, 2.55, 7.86], "O48": [1.57, 6.64, 3.13], "O51": [4.71, 10.03, 8.06], "O52": [3.62, 5.62, 1.47], "O53": [4.43, 1.05, 9.63], "O57": [0.44, 9.92, -0.24], "O58": [2.48, 9.5, 7.18], "O60": [10.79, 2.77, 7.85], "O61": [13.4, 7.35, 6.63], "O62": [10.69, 5.91, 2.68], "O65": [7.84, 2.65, 6.22], "O67": [7.6, 11.4, 0.43], "O68": [2.99, 11.2, 9.85], "Te69": [7.51, 4.12, 1.7], "Te70": [2.43, 5.71, 7.8], "Te73": [6.87, 1.1, 5.84], "Te75": [0.28, 5.81, 0.0], "Te76": [0.37, 11.75, -0.41], "Te77": [11.09, 6.46, 4.44], "Te78": [8.3, 4.56, 5.28], "Te80": [10.44, 11.47, 7.75], "Te81": [9.26, 7.3, 1.86], "Te85": [3.39, 9.43, 9.34], "Te89": [9.84, 2.61, 9.55], "Te91": [8.84, 1.44, 2.21], "Te93": [3.89, 7.29, 0.49], "Te96": [1.41, 8.49, 2.79], "Te100": [0.68, 8.46, 7.21], "Te101": [2.84, 0.71, 8.73], "Cu103": [12.58, 8.78, 9.81]}}]}